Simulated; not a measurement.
{"series": "Core levels after adsorption of ethyl compounds, EtX, on bare NiSi(010), in the setting Pnma, whose b is the shortest axis", "what_changes": "the head group X", "about": "These values are gathered from the members' own records, and the series may have further members that aren't given here. A pair of members is compared in the methods that have both. The methods disagree on it if two put it in opposite orders, each by more than any stated margin, and it's otherwise too close to tell if one is within that margin. Signs are counted likewise. A percentage is null where the mean size is within the margin. Agreement between methods doesn't show that they're right.", "quantities": [{"quantity": "O 1s binding energy from the Fermi level, in eV", "methods_and_checks": ["Plane-wave PAW DFT in VASP 6.6.1, as the difference of total energies with and without a core hole, corrected on a surface for the hole's periodic images. Each functional takes the same structure, which r²SCAN+rVV10 in our DFT code relaxed, mostly from a learned potential's proposal. Each element's binding energies are tied to one measured line, so the functionals' agreement on their size shows little, and it's their changes between members that test them. The runs have a frozen core, and on our test molecules r²SCAN's 2p shifts of Al, Si, P and S were on average 6 to 7% larger than all-electron PySCF's, by up to 0.6 eV, and some metals' were off by as large a share or more. A small shift whose initial- and final-state parts nearly cancel can be off by a larger one. A member with unlike atoms of an element gives the sort that its note names. Unless the quantity names an element, that atom can be of another element from one member to the next, as the one that binds comes first. Outside metals each face has its own zero, its vacuum level, so a change of binding energy between faces includes that of their potentials, and spectra wouldn't show it as it stands. Members can differ in their site and coverage, and their own records have the known errors."], "members": [{"member": "EtOH", "note": "1s of O in EtOH, bonded to H and C, and to Si of the surface; its sort is unchecked against measurements", "r²SCAN": 533.88, "RPBE": 533.83, "PBEsol": 533.89}, {"member": "EtCOOH", "note": "1s of O in EtCOOH, bonded to C, and to Si of the surface; its sort is unchecked against measurements", "r²SCAN": 531.35, "RPBE": 531.34, "PBEsol": 531.49}], "agreement": {"margin": 0.1, "all methods": {"on_each_member's_sign": {"agree": 2, "disagree": 0}, "on_each_pair's_order": {"agree": 1, "disagree": 0}}, "RPBE against r²SCAN": {"on_each_member's_sign": {"agree": 2, "disagree": 0}, "on_each_pair's_order": {"agree": 1, "disagree": 0}, "mean_difference": -0.03, "mean_absolute_difference_as_percent_of_the_mean_size": 0.0, "mean_absolute_difference_in_changes_between_members_as_percent_of_their_mean_size": 1.6}, "PBEsol against r²SCAN": {"on_each_member's_sign": {"agree": 2, "disagree": 0}, "on_each_pair's_order": {"agree": 1, "disagree": 0}, "mean_difference": 0.075, "mean_absolute_difference_as_percent_of_the_mean_size": 0.0, "mean_absolute_difference_in_changes_between_members_as_percent_of_their_mean_size": 5.1}}}, {"quantity": "shift of the named atom's line from the free molecule's, in eV", "methods_and_checks": ["Plane-wave PAW DFT in VASP 6.6.1, as the difference of total energies with and without a core hole, corrected on a surface for the hole's periodic images. Each functional takes the same structure, which r²SCAN+rVV10 in our DFT code relaxed, mostly from a learned potential's proposal. Each element's binding energies are tied to one measured line, so the functionals' agreement on their size shows little, and it's their changes between members that test them. The runs have a frozen core, and on our test molecules r²SCAN's 2p shifts of Al, Si, P and S were on average 6 to 7% larger than all-electron PySCF's, by up to 0.6 eV, and some metals' were off by as large a share or more. A small shift whose initial- and final-state parts nearly cancel can be off by a larger one. A member with unlike atoms of an element gives the sort that its note names. Unless the quantity names an element, that atom can be of another element from one member to the next, as the one that binds comes first. Outside metals each face has its own zero, its vacuum level, so a change of binding energy between faces includes that of their potentials, and spectra wouldn't show it as it stands. Members can differ in their site and coverage, and their own records have the known errors."], "members": [{"member": "EtOH", "note": "1s of O in EtOH, bonded to H and C, and to Si of the surface; counted from free EtOH's O bonded to H and C; its sort is unchecked against measurements", "r²SCAN": -0.16, "RPBE": -0.37, "PBEsol": -0.21}, {"member": "EtSH", "note": "2p3/2 of S in EtSH, bonded to H and C, and to Ni of the surface; counted from free EtSH's S bonded to H and C; its sort is unchecked against measurements", "r²SCAN": -0.71, "RPBE": -0.89, "PBEsol": -0.78}, {"member": "EtCOOH", "note": "1s of O in EtCOOH, bonded to C, and to Si of the surface; counted from free EtCOOH's O bonded to C; its sort is unchecked against measurements", "RPBE": -2.07, "PBEsol": -1.91}]}, {"quantity": "C 1s binding energy from the Fermi level, in eV", "methods_and_checks": ["Plane-wave PAW DFT in VASP 6.6.1, as the difference of total energies with and without a core hole, corrected on a surface for the hole's periodic images. Each functional takes the same structure, which r²SCAN+rVV10 in our DFT code relaxed, mostly from a learned potential's proposal. Each element's binding energies are tied to one measured line, so the functionals' agreement on their size shows little, and it's their changes between members that test them. The runs have a frozen core, and on our test molecules r²SCAN's 2p shifts of Al, Si, P and S were on average 6 to 7% larger than all-electron PySCF's, by up to 0.6 eV, and some metals' were off by as large a share or more. A small shift whose initial- and final-state parts nearly cancel can be off by a larger one. A member with unlike atoms of an element gives the sort that its note names. Unless the quantity names an element, that atom can be of another element from one member to the next, as the one that binds comes first. Outside metals each face has its own zero, its vacuum level, so a change of binding energy between faces includes that of their potentials, and spectra wouldn't show it as it stands. Members can differ in their site and coverage, and their own records have the known errors."], "members": [{"member": "EtOH", "note": "1s of C in EtOH, bonded to 2 H, O and C; its sort is unchecked against measurements", "r²SCAN": 287.08, "RPBE": 286.98, "PBEsol": 286.95}, {"member": "EtSH", "note": "1s of C in EtSH, bonded to 2 H, C and S; its sort is unchecked against measurements", "r²SCAN": 285.55, "RPBE": 285.52, "PBEsol": 285.52}, {"member": "EtCOOH", "note": "1s of C in EtCOOH, bonded to 2 O and C, and to Si of the surface; its sort is unchecked against measurements", "r²SCAN": 286.68, "RPBE": 286.64, "PBEsol": 286.77}], "agreement": {"margin": 0.1, "all methods": {"on_each_member's_sign": {"agree": 3, "disagree": 0}, "on_each_pair's_order": {"agree": 3, "disagree": 0}}, "RPBE against r²SCAN": {"on_each_member's_sign": {"agree": 3, "disagree": 0}, "on_each_pair's_order": {"agree": 3, "disagree": 0}, "mean_difference": -0.0567, "mean_absolute_difference_as_percent_of_the_mean_size": 0.0, "mean_absolute_difference_in_changes_between_members_as_percent_of_their_mean_size": 4.6}, "PBEsol against r²SCAN": {"on_each_member's_sign": {"agree": 3, "disagree": 0}, "on_each_pair's_order": {"agree": 3, "disagree": 0}, "mean_difference": -0.0233, "mean_absolute_difference_as_percent_of_the_mean_size": 0.0, "mean_absolute_difference_in_changes_between_members_as_percent_of_their_mean_size": 14.4}}}, {"quantity": "shift from the substrate's own line, of a surface atom that the species has changed, in eV", "methods_and_checks": ["Plane-wave PAW DFT in VASP 6.6.1, as the difference of total energies with and without a core hole, corrected on a surface for the hole's periodic images. Each functional takes the same structure, which r²SCAN+rVV10 in our DFT code relaxed, mostly from a learned potential's proposal. Each element's binding energies are tied to one measured line, so the functionals' agreement on their size shows little, and it's their changes between members that test them. The runs have a frozen core, and on our test molecules r²SCAN's 2p shifts of Al, Si, P and S were on average 6 to 7% larger than all-electron PySCF's, by up to 0.6 eV, and some metals' were off by as large a share or more. A small shift whose initial- and final-state parts nearly cancel can be off by a larger one. A member with unlike atoms of an element gives the sort that its note names. Unless the quantity names an element, that atom can be of another element from one member to the next, as the one that binds comes first. Outside metals each face has its own zero, its vacuum level, so a change of binding energy between faces includes that of their potentials, and spectra wouldn't show it as it stands. Members can differ in their site and coverage, and their own records have the known errors."], "members": [{"member": "EtOH", "note": "2p3/2 of surface Si bonded to 4 Ni and Si, and to O of the species; its sort is unchecked against measurements", "r²SCAN": 0.46, "RPBE": 0.41, "PBEsol": 0.41}, {"member": "EtSH", "note": "2p3/2 of surface Ni bonded to 4 Si, and to S of the species; its sort is unchecked against measurements", "r²SCAN": -0.66, "RPBE": -0.63, "PBEsol": -0.62}, {"member": "EtCOOH", "note": "2p3/2 of surface Ni bonded to 4 Si, and to O of the species; its sort is unchecked against measurements", "r²SCAN": -0.91, "RPBE": -0.9, "PBEsol": -0.89}], "agreement": {"margin": 0.1, "all methods": {"on_each_member's_sign": {"agree": 3, "disagree": 0}, "on_each_pair's_order": {"agree": 3, "disagree": 0}}, "RPBE against r²SCAN": {"on_each_member's_sign": {"agree": 3, "disagree": 0}, "on_each_pair's_order": {"agree": 3, "disagree": 0}, "mean_difference": -0.00333, "mean_absolute_difference_as_percent_of_the_mean_size": 4.4, "mean_absolute_difference_in_changes_between_members_as_percent_of_their_mean_size": 5.8}, "PBEsol against r²SCAN": {"on_each_member's_sign": {"agree": 3, "disagree": 0}, "on_each_pair's_order": {"agree": 3, "disagree": 0}, "mean_difference": 0.00333, "mean_absolute_difference_as_percent_of_the_mean_size": 5.4, "mean_absolute_difference_in_changes_between_members_as_percent_of_their_mean_size": 6.6}}}]}